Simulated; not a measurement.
{"formula": "BiFeF6", "space_group": "R-3", "property": "magnetocrystalline anisotropy and orbital moments", "method": {"name": "r²SCAN with spin–orbit coupling, in the projected form, by second variation", "program": "dft", "known_error": "On insulators with first-row d³ or high-spin d⁵ ions in our tests, it missed the measured anisotropy by up to 0.35 meV per magnetic atom. On eight of those in the DFT code, second variation missed by up to 0.13 meV, which was half of that crystal's measured value, and gave the wrong sign for one with a tiny anisotropy. r²SCAN has no unique form for spins that can tilt. On 60 random magnets with small cells, in the DFT code but with older PAW data and coarser k-meshes, the spin–orbit part in its multicollinear form, which we trust less, differed from the projected form's by a median of 21%, and had the other sign for 6. In the projected form, second variation came within 10% of self-consistent runs for 56 of the 58 of those that had both."}, "notes": ["The anisotropy is for 0 K, and includes the dipolar energy. We haven't tested the orbital moments against measurements.", "The remaining notes are on the crystal's structure and ground state.", "In our tests on five chlorides and bromides, the gap in r²SCAN with a U was up to 1.5 eV too narrow. We have tested no fluoride, whose gap may be several eV too narrow.", "r²SCAN+U can choose the wrong magnetic order, or give one to a crystal that really has none."], "structure": {"cell": {"a": 5.344, "c": 14.754}, "sites": [["Bi", "3a", 0, 0, 0], ["Fe", "3b", 0, 0, 0.5], ["F", "18f", 0.0324, 0.3788, 0.2435]], "relaxed_in": "r²SCAN+U (U = 2.5 eV on Fe)", "starting_structure": "a calculated one, made by putting other elements into a structure from the Materials Project or the Crystallography Open Database and relaxing it with the learned potential PET-OMat"}, "values": {"anisotropy_constant_MJ_per_m3": 0.07, "anisotropy_energy_meV_per_magnetic_atom": 0.053, "easy_axis": "[−0.18 1 0.04]", "hard_axis": "[1 0.45 0.66]", "direction_is_clear_of_the_known_error": false, "orbital_moments_μB": {"spins along [−0.18 1 0.04]": {"Fe": 0.012}, "spins along [1 0.66 −0.15]": {"Fe": 0.012}}}, "ground_state": {"method": "r²SCAN+U", "program": "dft", "energy_above_hull_meV_per_atom": 54, "magnetic_order": "antiferromagnetic"}, "notes_on_the_results": {"notes": ["In the calculated order, spins are opposed in 2/3 of the Fe–Fe pairs at 5.34 Å and in 1/3 at 5.81 Å. The real crystal's pattern can be another.", "Spin–orbit coupling is added to the collinear state by second variation. In r²SCAN the spin moments within atomic spheres are Fe ±4.03, F ±0.09 μB. This calculation leaves out the U, so its moments and gap differ from the ground state's. Without spin–orbit coupling, and on a rough k-mesh, the gap is about 2.4 eV.", "The easiest direction comes out as [−0.18 1 0.04]. Spins along [1 0.66 −0.15] cost 0.053 meV per magnetic atom more, and along [1 0.45 0.66], the hardest, 0.092. The barrier between the first two is K = 0.070 MJ/m³, to within about 0.002 from the k-points and their smearing. In our tests on insulators semilocal functionals have missed by as much as this K, so which direction is easiest is in some doubt. The order has less symmetry than the crystal, and this is for the domain whose spins are reversed by the shortest step along [110] and kept by that along b.", "In meV per magnetic atom, the energy along [1 0.66 −0.15] less that along [−0.18 1 0.04] is made of +0.0225 from spin–orbit coupling in second variation and +0.0309 from the dipolar fields between the atoms (without a sample's shape). Half the change in each element's spin–orbit energy is Bi +0.0153, Fe +0.0089, F −0.0008. That splits what two elements cause together equally between them, and would add up to the first part if second order were exact.", "Orbital moments are means over a site's atoms, projected on orthogonalised (Löwdin) atomic orbitals, in second variation, and positive where parallel to the atom's spin.", "The dipolar part is summed over the spin density of the run without spin–orbit coupling. It leaves out each atom's field on itself, taking an atom to be all the points that lie nearest to it. With touching spheres as the atoms, it would be +0.0311 meV per magnetic atom, in place of +0.0309.", "In its projected form, r²SCAN sees the spin density only along the direction that is being tested, so a tilt of the spins away from that direction has no exchange field.", "The finest k-mesh has 384 points, with a smearing of 0.05 eV. The directions are compared by their free energies at that smearing. The PAW data and the cutoff, of 627 eV, are the defaults of the DFT code."]}, "run_times": {"this_property": ["r²SCAN single point (16 atoms, 48 k-points, spin-polarised): 25 s on 4 vCPUs (Intel Xeon).", "NumPy and SciPy, dipolar sum over the spin density: 9 s on 4 vCPUs (Intel Xeon).", "r²SCAN single point with force-theorem magnetic anisotropy, continued from the converged state (16 atoms, 48 k-points, 384-point k-mesh for the non-self-consistent bands, spin-polarised): 5.6 min on 4 vCPUs (Intel Xeon).", "Together these used 25 vCPU-minutes."]}}